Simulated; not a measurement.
{"title": "Ligand exchange on a hydrogen-ended face, on Ge(100)-(2×1), with one H on each dimer atom: GaMe₃ binds at Ge–H and loses Me as CH₄", "sort": "ligand exchange on a hydrogen-ended face", "process": "Steps of this sort occur in a precursor's half-cycle of atomic layer deposition. These molecules and this surface are one of many combinations that were calculated for comparison, and need not be a working process.", "equation": "Ge–H* + GaMe₃ → Ge–GaMe₂* + CH₄", "notation": "A star marks what is bound to the surface. Me is methyl.", "surface": "Ge(100)-(2×1), with one H on each dimer atom", "molecules": ["GaMe₃, trimethylgallium (TMGa)", "CH₄, methane"], "series": [{"series": "on several surfaces: GaMe₃ binds at X–H and loses Me as CH₄", "what_changes": "the surface", "here": "Ge(100)-(2×1), with one H on each dimer atom"}, {"series": "on Ge(100)-(2×1), with one H on each dimer atom: MMe₃ binds at Ge–H and loses Me as CH₄", "what_changes": "the central atom M", "here": "Ga"}], "method": {"slab": "The slab was cut from the bulk crystal, with 7 atomic layers and an H-capped back. The lowest 2 layers and their H are held. The cell has r²SCAN+rVV10's own lattice constants. For this record DFT relaxed all but the 32 held atoms of the slab's 80 (Ge₅₆H₂₄), in a periodic cell of 11.31 by 11.31 Å at 90° (1.28 nm²) that is 27.5 Å high.", "dft": "Plane-wave PAW DFT in our DFT code, with a cutoff of 510 eV (around which the plane waves fade out), a 2×2 mesh of k-points shifted from Γ by 0.5 and 0.5 of a step, Gaussian smearing of 0.01 eV and a dipole correction. Each gas is one molecule in a box, at the same cutoff. Structures were converged on r²SCAN+rVV10's own forces, to 0.03 eV/Å unless a doubt says otherwise, by our optimiser, in which a learned potential only chooses the next point. Each energy is then a single point with a search for lower electronic states, magnetic ones included. The values in HSE06-D3(BJ), rev-vdW-DF2, RPBE and ωB97M-V are such single points on r²SCAN+rVV10's structures, and not those methods' own minima or saddles. RPBE has no dispersion term, so can put a state that dispersion binds, as it does a large adsorbed molecule, far too high.", "search": "Paths were searched with the potential PET-MAD (PET-MAD-S 1.6, learned from r²SCAN without spin), with D3(BJ) added. From 2 choices of reacting atoms it relaxed 224 poses with the bonds half made, tried to climb from 32 of them to saddles, and drove the bonds from 20 other starts, and found 20 paths, repeats included. A second learned potential made 161 further searches for saddles and relaxed 200 poses of the adsorbed gas. The path that is given began as the second potential's proposal. 5 of the lowest paths were then tried in DFT. The record gives one that runs downhill from the gas if there is one, and otherwise the lowest, preferring those without side reactions. Each saddle has a negative curvature in DFT, and was followed down on both sides. A lower path, or another reaction altogether, may exist. Any barrier between the gas and the path's start wasn't searched for in DFT.", "clusters": "A value “on a cluster” is the slab's in ωB97M-V, plus the named method's less ωB97M-V's on C3H19GaGe4, which is cut from each structure around the reacting atoms, with H on its 8 cut bonds. A gas is its own cluster. Those runs are our DFT code's, all-electron and scalar-relativistic, with the functionals in x2c-TZVPPall with added diffuse functions, and with no counterpoise correction. CCSD(T) is on restricted Hartree–Fock orbitals, with a frozen core and frozen natural orbitals, in x2c-TZVPPall, and MP2 adds the step to x2c-QZVPPall with diffuse functions, without extrapolating. Whatever the cluster leaves out, such as most of a molecule's binding by dispersion, stays the hybrid's. As a test of the cut, the change from r²SCAN+rVV10 to ωB97M-V in the barrier differs by 0.03 eV between cluster and slab, or 4% of that value.", "zero_point_terms": "They are harmonic, from the vibrations of 19 atoms at and around the reacting bonds, with all the others held. Each is for r²SCAN+rVV10's own states, and needn't suit a method whose value is between others.", "warnings": "The optimiser's points go through the program's interface for dynamics, which can warn of a trajectory's energy whenever the search jumps to an unrelated structure. A real change of electronic state at a given structure shows against its single point, and is then listed as a doubt."}, "known_errors": ["This sort of step hasn't been checked against measurements. Where 17 of our saddles' energies from the gas were set against experiments, mostly for small molecules on silicon and metals, r²SCAN+rVV10 was off by 0.38 eV on average (70% of their mean size), and too low in 16. On the same structures the error was 0.30 eV (55%) in rev-vdW-DF2, 0.28 eV (51%) in RPBE.", "In 97 random steps of this kind, searched with one potential, a second search with twice the tries found a path more than 0.1 eV lower, or one with no barrier, in 16, where barriers averaged 0.9 eV. Three slower ones hadn't ended, and neither search can find a mechanism that wasn't among its routes.", "On our structures, mostly of non-metals, VASP's single points repeated 133 of r²SCAN+rVV10's barriers to 0.008 eV on average (1% of their mean size), and 159 reaction energies to 0.012 eV (1%). A finer k-mesh moved such values by under 0.01 eV on average (under 1%), and by 0.17 eV at most.", "Energies are electronic ones, extrapolated to no smearing, with no zero-point, thermal or entropy terms and no spin–orbit coupling. They hold for this slab and coverage, and the slab's size wasn't varied for this case."], "reacting_bonds": {"site_and_mechanism": "at a GeH bonded to three Ge, with that group's own hydrogen", "bonds_to_form": ["H74–C86", "Ga81–Ge50"], "bonds_to_break": ["Ge50–H74", "Ga81–C86"]}, "outcome": "One saddle was found on the path.", "values": [{"quantity": "barrier", "definition": "The energy of the saddle less that of the path's start.", "eV": {"r²SCAN+rVV10": 0.88, "CCSD(T) on a cluster": 1.14, "HSE06-D3(BJ)": 0.93, "rev-vdW-DF2": 0.81, "RPBE": 0.9, "ωB97M-V": 1.21}, "agreement": "The slab's 4 methods with dispersion span 0.40 eV, or 45% of r²SCAN+rVV10's value.", "zero_point_term_to_add_eV": {"r²SCAN+rVV10": -0.02}}, {"quantity": "saddle's energy from the gas", "definition": "The energy of the saddle less that of the reactants apart. It's negative where the saddle lies below the gas's level.", "eV": {"r²SCAN+rVV10": 0.35, "CCSD(T) on a cluster": 0.56, "HSE06-D3(BJ)": 0.29, "rev-vdW-DF2": 0.37, "RPBE": 1.26, "ωB97M-V": 0.65}, "agreement": "The slab's 4 methods with dispersion agree on the sign, and span 0.36 eV, or 103% of r²SCAN+rVV10's value. RPBE, without dispersion, has the same sign as r²SCAN+rVV10.", "zero_point_term_to_add_eV": {"r²SCAN+rVV10": 0.03}}, {"quantity": "reverse barrier", "definition": "The energy of the saddle less that of the path's end.", "eV": {"r²SCAN+rVV10": 1.65, "CCSD(T) on a cluster": 1.86, "HSE06-D3(BJ)": 1.72, "rev-vdW-DF2": 1.64, "RPBE": 1.91, "ωB97M-V": 1.89}, "agreement": "The slab's 4 methods with dispersion span 0.25 eV, or 15% of r²SCAN+rVV10's value.", "zero_point_term_to_add_eV": {"r²SCAN+rVV10": -0.11}}, {"quantity": "largest rise", "definition": "Each method's own largest rise from one state to a later one, between the reactants and the products, among the states that it calculated. In r²SCAN+rVV10 it's from the path's start to the saddle.", "eV": {"r²SCAN+rVV10": 0.88, "CCSD(T) on a cluster": 1.14, "HSE06-D3(BJ)": 0.93, "rev-vdW-DF2": 0.81, "RPBE": 1.26, "ωB97M-V": 1.21}, "agreement": "The slab's 4 methods with dispersion span 0.40 eV, or 45% of r²SCAN+rVV10's value.", "zero_point_term_to_add_eV": {"r²SCAN+rVV10": -0.02}}, {"quantity": "adsorption energy", "definition": "The energy of the path's start less that of the reactants apart. It's negative where the gas binds, before it reacts. Only places near the reacting sites were searched.", "eV": {"r²SCAN+rVV10": -0.52, "CCSD(T) on a cluster": -0.58, "HSE06-D3(BJ)": -0.64, "rev-vdW-DF2": -0.44, "RPBE": 0.37, "ωB97M-V": -0.56}, "agreement": "The slab's 4 methods with dispersion agree on the sign, and span 0.20 eV, or 38% of r²SCAN+rVV10's value. RPBE, without dispersion, has the opposite sign to r²SCAN+rVV10.", "zero_point_term_to_add_eV": {"r²SCAN+rVV10": 0.04}}, {"quantity": "reaction energy", "definition": "The energy of the products apart less that of the reactants apart. It's negative where the step releases energy. The surface after was relaxed from this path's end, and may not be in its lowest form.", "eV": {"r²SCAN+rVV10": -1.13, "CCSD(T) on a cluster": -1.13, "HSE06-D3(BJ)": -1.27, "rev-vdW-DF2": -1.15, "RPBE": -0.72, "ωB97M-V": -1.07}, "agreement": "The slab's 4 methods with dispersion agree on the sign, and span 0.20 eV, or 18% of r²SCAN+rVV10's value. RPBE, without dispersion, has the same sign as r²SCAN+rVV10.", "zero_point_term_to_add_eV": {"r²SCAN+rVV10": 0.1}}, {"quantity": "reaction energy before anything leaves", "definition": "The energy of the path's end less that of the reactants apart.", "eV": {"r²SCAN+rVV10": -1.3, "CCSD(T) on a cluster": -1.3, "HSE06-D3(BJ)": -1.43, "rev-vdW-DF2": -1.27, "RPBE": -0.65, "ωB97M-V": -1.24}, "agreement": "The slab's 4 methods with dispersion agree on the sign, and span 0.19 eV, or 15% of r²SCAN+rVV10's value. RPBE, without dispersion, has the same sign as r²SCAN+rVV10.", "zero_point_term_to_add_eV": {"r²SCAN+rVV10": 0.14}}, {"quantity": "desorption energy of what leaves", "definition": "The energy of the products apart less that of the path's end. It includes the surface's relaxation afterwards, and no barrier to it was searched for.", "eV": {"r²SCAN+rVV10": 0.16, "CCSD(T) on a cluster": 0.16, "HSE06-D3(BJ)": 0.16, "rev-vdW-DF2": 0.12, "RPBE": -0.08, "ωB97M-V": 0.17}, "agreement": "The slab's 4 methods with dispersion agree on the sign, and span 0.05 eV, or 31% of r²SCAN+rVV10's value. RPBE, without dispersion, has the opposite sign to r²SCAN+rVV10.", "zero_point_term_to_add_eV": {"r²SCAN+rVV10": -0.04}}], "rate_constants": {"about": "log₁₀ of rates in s⁻¹ over one saddle at one site, by harmonic transition-state theory. Each takes its method's energies, and r²SCAN+rVV10's quantum vibrations of the atoms that the zero-point terms cover, with those under 50 cm⁻¹ raised to that. The spread is that of the methods with dispersion. It isn't the whole error, since tunnelling, other paths, anharmonic motion and the other atoms' entropy are left out. None is given where a barrier is too low for the theory, or from a molecule that the method binds by under 3kT. They haven't been checked against measurements, and aren't rates of growth or etching.", "tables": [{"of": "From the gas over the saddle. It's for a free site and an ideal gas at 1 Torr, and holds while adsorbed molecules mostly desorb again. None is given where they would mostly fill the site.", "rates": [{"celsius": 100, "log10_per_second": {"r²SCAN+rVV10": -5.4, "CCSD(T) on a cluster": -8.3, "HSE06-D3(BJ)": -4.6, "rev-vdW-DF2": -5.6, "RPBE": -17.7, "ωB97M-V": -9.5}, "spread_in_decades": 4.9}, {"celsius": 200, "log10_per_second": {"r²SCAN+rVV10": -4.3, "CCSD(T) on a cluster": -6.5, "HSE06-D3(BJ)": -3.6, "rev-vdW-DF2": -4.4, "RPBE": -14.0, "ωB97M-V": -7.5}, "spread_in_decades": 3.9}, {"celsius": 300, "log10_per_second": {"r²SCAN+rVV10": -3.5, "CCSD(T) on a cluster": -5.3, "HSE06-D3(BJ)": -2.9, "rev-vdW-DF2": -3.6, "RPBE": -11.5, "ωB97M-V": -6.1}, "spread_in_decades": 3.2}, {"celsius": 400, "log10_per_second": {"r²SCAN+rVV10": -2.9, "CCSD(T) on a cluster": -4.4, "HSE06-D3(BJ)": -2.4, "rev-vdW-DF2": -3.0, "RPBE": -9.7, "ωB97M-V": -5.1}, "spread_in_decades": 2.7}]}, {"of": "From the path's start over the saddle. The molecule can desorb instead, so this doesn't rank gases by how readily they react.", "rates": [{"celsius": 100, "log10_per_second": {"r²SCAN+rVV10": 0.8, "CCSD(T) on a cluster": -2.8, "HSE06-D3(BJ)": 0.1, "rev-vdW-DF2": 1.7, "RPBE": null, "ωB97M-V": -3.7}, "spread_in_decades": 5.4}, {"celsius": 200, "log10_per_second": {"r²SCAN+rVV10": 3.3, "CCSD(T) on a cluster": 0.5, "HSE06-D3(BJ)": 2.8, "rev-vdW-DF2": 4.0, "RPBE": null, "ωB97M-V": -0.3}, "spread_in_decades": 4.3}, {"celsius": 300, "log10_per_second": {"r²SCAN+rVV10": 4.9, "CCSD(T) on a cluster": 2.6, "HSE06-D3(BJ)": 4.5, "rev-vdW-DF2": 5.5, "RPBE": null, "ωB97M-V": 2.0}, "spread_in_decades": 3.5}, {"celsius": 400, "log10_per_second": {"r²SCAN+rVV10": 6.0, "CCSD(T) on a cluster": 4.1, "HSE06-D3(BJ)": 5.7, "rev-vdW-DF2": 6.5, "RPBE": null, "ωB97M-V": 3.5}, "spread_in_decades": 3.0}]}, {"of": "Backwards from the path's end over the saddle. The molecule can desorb instead, so this doesn't rank gases by how readily they react.", "rates": [{"celsius": 100, "log10_per_second": {"r²SCAN+rVV10": -9.7, "CCSD(T) on a cluster": -12.5, "HSE06-D3(BJ)": -10.6, "rev-vdW-DF2": null, "RPBE": null, "ωB97M-V": -13.0}}, {"celsius": 200, "log10_per_second": {"r²SCAN+rVV10": -5.4, "CCSD(T) on a cluster": -7.6, "HSE06-D3(BJ)": null, "rev-vdW-DF2": null, "RPBE": null, "ωB97M-V": -8.0}}]}]}, "notes": ["A separate search over sites and conformers found no product of this equation alone that lies more than 0.05 eV below this path's."], "states": {"about": "All of these are r²SCAN+rVV10's, unless a key names another method. An atom's number is its place in the cell, and a bonded neighbour is any atom within about 1.3 times the sum of the covalent radii, which at a saddle can be a mere contact. Energies count from the surface before the step, with any arriving gas far away. An imaginary wavenumber is from DFT's curvature along a direction that the optimiser's model gave, so its size is a lower limit. Stiff vibrations are the harmonic ones above 1300 cm⁻¹, of the atoms around the reacting bonds alone. Bader's charges are left out where their basins were doubtful, and on a slab with covalent bonds between like atoms, where their signs can mislead. Löwdin's are on another scale, and are too positive by the electrons that their orbitals miss, as their mean shows. A slab's gap and edges are those of the whole thin slab at its k-points, surface states and underside included, so they aren't the material's own. Those points omit Γ, so they can overstate even the slab's gap, and serve only to compare states. Where a molecule has no bound empty level, its LUMO is a state of its box. The dipole is the whole cell's, and is positive where its positive end is on top.", "in_order": [{"state": "the surface before the step", "is": "a minimum", "lengths_Å": {"Ge50–H74": 1.54}, "stiff_vibrations_per_cm": [2048, 2056], "bonded_neighbours_Å": {"Ge50": "H74 1.54, Ge42 2.45, Ge47 2.45, Ge53 2.50", "H74": "Ge50 1.54"}, "loewdin_charges_e": {"Ge50": 0.1, "H74": -0.02, "mean of all atoms": 0.03}, "gap_eV": {"r²SCAN+rVV10": 1.39, "HSE06-D3(BJ)": 1.79}, "band_edges_from_the_vacuum_eV": {"r²SCAN+rVV10": {"highest_filled": -4.93, "lowest_empty": -3.54}, "HSE06-D3(BJ)": {"highest_filled": -5.11, "lowest_empty": -3.32}}, "dipole_e_Å": -0.01}, {"state": "the arriving gas", "is": "a molecule of GaC₃H₉", "lengths_Å": {"Ga81–C86": 1.96}, "bonded_neighbours_Å": {"Ga81": "C82 1.96, C86 1.96, C90 1.96", "C86": "H89 1.09, H88 1.09, H87 1.09, Ga81 1.96"}, "loewdin_charges_e": {"Ga81": 0.96, "C86": -0.8, "mean of all atoms": 0.03}, "homo_lumo_gap_eV": {"r²SCAN+rVV10": 5.43, "HSE06-D3(BJ)": 6.16}}, {"state": "the path's start", "is": "a minimum", "energy_eV": -0.52, "lengths_Å": {"H74–C86": 2.84, "Ga81–Ge50": 3.47, "Ge50–H74": 1.56, "Ga81–C86": 1.97}, "bonded_neighbours_Å": {"Ge50": "H74 1.56, Ge47 2.45, Ge42 2.45, Ge53 2.49", "H74": "Ge50 1.56", "Ga81": "C86 1.97, C90 1.97, C82 1.97", "C86": "H89 1.09, H87 1.09, H88 1.09, Ga81 1.97"}, "loewdin_charges_e": {"Ge50": 0.15, "H74": -0.06, "Ga81": 0.83, "C86": -0.78, "mean of all atoms": 0.03}, "gap_eV": {"r²SCAN+rVV10": 1.39, "HSE06-D3(BJ)": 1.79}, "dipole_e_Å": -0.11}, {"state": "the saddle", "is": "a saddle", "energy_eV": 0.35, "lengths_Å": {"H74–C86": 1.58, "Ga81–Ge50": 2.75, "Ge50–H74": 1.88, "Ga81–C86": 2.16}, "angles_deg": {"Ge50–H74–C86": 178, "Ga81–C86–H74": 52, "H74–Ge50–Ga81": 38, "C86–Ga81–Ge50": 88}, "imaginary_wavenumber_per_cm": 1049, "bonded_neighbours_Å": {"Ge50": "H74 1.88, Ge42 2.46, Ge47 2.46, Ge53 2.52, Ga81 2.75", "H74": "Ga81 1.72, Ge50 1.88", "Ga81": "H74 1.72, C82 1.95, C90 1.95, C86 2.16, Ge50 2.75", "C86": "H89 1.09, H87 1.09, H88 1.10, Ga81 2.16"}, "loewdin_charges_e": {"Ge50": -0.05, "H74": 0.14, "Ga81": 0.74, "C86": -0.71, "mean of all atoms": 0.03}, "gap_eV": {"r²SCAN+rVV10": 1.37, "HSE06-D3(BJ)": 1.77}, "dipole_e_Å": 0.24}, {"state": "the path's end", "is": "a minimum", "energy_eV": -1.3, "lengths_Å": {"H74–C86": 1.09, "Ga81–Ge50": 2.45, "Ge50–H74": 3.24, "Ga81–C86": 3.12}, "bonded_neighbours_Å": {"Ge50": "Ga81 2.45, Ge42 2.46, Ge47 2.46, Ge53 2.52", "H74": "C86 1.09", "Ga81": "C82 1.96, C90 1.96, Ge50 2.45", "C86": "H89 1.09, H87 1.09, H88 1.09, H74 1.09"}, "loewdin_charges_e": {"Ge50": -0.09, "H74": 0.19, "Ga81": 0.68, "C86": -0.63, "mean of all atoms": 0.03}, "gap_eV": {"r²SCAN+rVV10": 1.37, "HSE06-D3(BJ)": 1.77}, "dipole_e_Å": 0.29}, {"state": "the surface after the step", "is": "a minimum", "lengths_Å": {"Ga81–Ge50": 2.45}, "bonded_neighbours_Å": {"Ge50": "Ga81 2.45, Ge42 2.46, Ge47 2.46, Ge53 2.52", "Ga81": "C82 1.96, C90 1.96, Ge50 2.45"}, "loewdin_charges_e": {"Ge50": -0.09, "Ga81": 0.71, "mean of all atoms": 0.03}, "gap_eV": {"r²SCAN+rVV10": 1.37, "HSE06-D3(BJ)": 1.77}, "band_edges_from_the_vacuum_eV": {"r²SCAN+rVV10": {"highest_filled": -4.63, "lowest_empty": -3.26}, "HSE06-D3(BJ)": {"highest_filled": -4.81, "lowest_empty": -3.04}}, "dipole_e_Å": 0.2}, {"state": "the leaving gas", "is": "a molecule of CH₄", "lengths_Å": {"H74–C86": 1.09}, "bonded_neighbours_Å": {"H74": "C86 1.09", "C86": "H88 1.09, H74 1.09, H87 1.09, H89 1.09"}, "loewdin_charges_e": {"H74": 0.21, "C86": -0.65, "mean of all atoms": 0.04}, "homo_lumo_gap_eV": {"r²SCAN+rVV10": 9.74, "HSE06-D3(BJ)": 10.18}}]}, "structures": {"about": "Positions in Å of the reacting groups and the atoms that hold them, with the vacuum along +z. The slab is periodic in its plane, so two bonded atoms may be printed a cell apart. The minima and saddles are r²SCAN+rVV10's.", "the path's start": "Ge42 7.14 6.98 14.01; Ge47 9.99 9.83 14.01; Ge50 9.05 7.92 15.22; Ge53 10.81 6.16 15.24; H74 8.74 8.23 16.72; Ga81 7.65 9.33 18.06; C82 8.30 11.10 17.47; H83 7.70 11.89 17.94; H84 8.21 11.22 16.39; H85 9.34 11.26 17.75; C86 8.56 8.41 19.54; H87 8.38 7.34 19.53; H88 8.18 8.80 20.49; H89 9.64 8.59 19.53; C90 5.88 8.68 17.48; H91 5.71 7.64 17.76; H92 5.09 9.28 17.94; H93 5.75 8.77 16.40", "the saddle": "Ge42 7.17 7.00 14.01; Ge47 9.97 9.80 14.02; Ge50 8.98 7.99 15.35; Ge53 10.76 6.21 15.27; H74 8.95 8.01 17.23; Ga81 7.76 9.21 17.50; C82 8.46 11.03 17.50; H83 7.88 11.64 18.20; H84 8.38 11.49 16.51; H85 9.51 11.04 17.81; C86 8.97 7.99 18.80; H87 8.77 6.92 18.83; H88 8.52 8.44 19.70; H89 10.04 8.18 18.83; C90 5.94 8.51 17.50; H91 5.91 7.47 17.82; H92 5.32 9.10 18.18; H93 5.49 8.57 16.50", "the path's end": "Ge42 7.18 7.00 13.99; Ge47 9.97 9.79 13.99; Ge50 8.96 8.01 15.35; Ge53 10.74 6.23 15.29; H74 9.52 7.41 18.48; Ga81 7.91 9.05 17.30; C82 8.65 10.76 17.92; H83 8.03 11.20 18.70; H84 8.69 11.46 17.08; H85 9.67 10.64 18.29; C86 9.42 7.51 19.56; H87 9.12 6.55 19.97; H88 8.67 8.26 19.82; H89 10.38 7.81 19.98; C90 6.20 8.32 17.92; H91 6.33 7.31 18.29; H92 5.77 8.95 18.70; H93 5.50 8.27 17.08"}, "run_times": ["search for the step's paths with the learned potential PET-MAD and D3(BJ) (93 atoms): 1,831 s on 16 vCPUs (AMD EPYC).", "first guesses at the step's saddles with the learned potential PET-MAD and D3(BJ) (93 atoms): 307 s on 16 vCPUs (AMD EPYC).", "searches for saddles and their ends with a learned potential, and not DFT, 3 runs (93 atoms): 12 to 83 s each on one shared H100.", "turning groups about their bonds, with no energies: 2 s on 4 vCPUs (AMD EPYC).", "relaxations with a learned potential, and not DFT, 2 runs (88 to 93 atoms): 10 to 25 s each on one shared H100.", "checks of the proposed structures with the learned potential PET-MAD and D3(BJ), 2 runs (93 atoms): 41 to 113 s each on 8 vCPUs (AMD EPYC).", "r²SCAN+rVV10 relaxation in our DFT code, with the learned potential PET-MAD choosing the steps, 10 runs (80 to 93 atoms): 43 to 296 s each on 16 vCPUs (AMD EPYC, Intel Xeon).", "r²SCAN+rVV10 single point in our DFT code, with a search for lower electronic states, 13 runs (80 to 93 atoms): 107 to 796 s each on 16 vCPUs (AMD EPYC, Intel Xeon).", "r²SCAN+rVV10 relaxation of a molecule in our DFT code, with the learned potential PET-MAD choosing the steps, 3 runs (5 to 13 atoms): 26 to 35 s each on 8 vCPUs (AMD EPYC, Intel Xeon).", "r²SCAN+rVV10 single point of a molecule in our DFT code, with a search for lower electronic states, 3 runs (5 to 13 atoms): 23 to 38 s each on 8 vCPUs (AMD EPYC).", "r²SCAN+rVV10 search for saddles and their ends in our DFT code, with the learned potential PET-MAD choosing the steps (93 atoms): 1,452 s on 16 vCPUs (Intel Xeon).", "search for the lowest product with the learned potential PET-MAD and D3(BJ) (93 atoms): 483 s on 16 vCPUs (AMD EPYC).", "rev-vdW-DF2 single point of a molecule in our DFT code, with a search for lower electronic states, 2 runs (5 to 13 atoms): 15 to 32 s each on 8 vCPUs (AMD EPYC 9755, Intel Xeon).", "RPBE single point of a molecule in our DFT code, with a search for lower electronic states, 2 runs (5 to 13 atoms): 9 to 15 s each on 8 vCPUs (AMD EPYC, AMD EPYC 9755).", "HSE06-D3(BJ) single point of a molecule in our DFT code, with a search for lower electronic states, 2 runs (5 to 13 atoms): 16 to 29 s each on 8 vCPUs (AMD EPYC, AMD EPYC 9755).", "ωB97M-V single point of a molecule in our DFT code, with a search for lower electronic states, 2 runs (5 to 13 atoms): 62 to 85 s each on 8 vCPUs (AMD EPYC, AMD EPYC 9755).", "rev-vdW-DF2 single point in our DFT code, with a search for lower electronic states (80 atoms): 61 s on 16 vCPUs (AMD EPYC).", "RPBE single point in our DFT code, with a search for lower electronic states (80 atoms): 61 s on 16 vCPUs (AMD EPYC).", "HSE06-D3(BJ) single point in our DFT code, with a search for lower electronic states (80 atoms): 19 s on one H200.", "ωB97M-V single point in our DFT code, with a search for lower electronic states (80 atoms): 48 s on one H200.", "rev-vdW-DF2 single points on 4 structures in our DFT code, with a search for lower electronic states (93 atoms): 814 s on 16 vCPUs (Intel Xeon).", "RPBE single points on 4 structures in our DFT code, with a search for lower electronic states (93 atoms): 277 s on 16 vCPUs (AMD EPYC).", "HSE06-D3(BJ) single points on 4 structures in our DFT code, with a search for lower electronic states (93 atoms): 93 s on one H100.", "ωB97M-V single points on 4 structures in our DFT code, with a search for lower electronic states (93 atoms): 227 s on one H100.", "r²SCAN+rVV10 force constants by finite differences in our DFT code, 5 runs (80 to 93 atoms): 410 to 4,301 s each on 16 vCPUs (AMD EPYC, Intel Xeon, Intel Xeon Platinum 8488C).", "r²SCAN+rVV10 force constants by finite differences in our DFT code, 2 runs (5 to 13 atoms): 84 to 409 s each on 8 vCPUs (AMD EPYC 9755, Intel Xeon).", "single points of a molecule or a capped cluster in HSE06-D3(BJ), ωB97M-V, r²SCAN+rVV10, in a triple-zeta basis, in our DFT code, 7 runs (5 to 27 atoms): 4 to 42 s each on 8 vCPUs (AMD EPYC).", "CCSD(T) of a molecule or a capped cluster in a triple-zeta basis, with MP2 in a quadruple-zeta one, in our DFT code (14 atoms): 112 s on 16 vCPUs (Intel Xeon).", "CCSD(T) of a molecule or a capped cluster in a triple-zeta basis, with MP2 in a quadruple-zeta one, in our DFT code, 2 runs (5 to 13 atoms): 4 to 62 s each on 8 vCPUs (AMD EPYC).", "CCSD(T) of a molecule or a capped cluster in a triple-zeta basis, with MP2 in a quadruple-zeta one, in our DFT code, 4 runs (22 to 27 atoms): 71 to 240 s each on 32 vCPUs (AMD EPYC, Intel Xeon)."]}